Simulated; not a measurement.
{"formula": "Sr2PrCu2GaO7", "space_group": "Ima2", "property": "electric field gradients and quadrupole couplings", "method": {"name": "r²SCAN+U (U = 3 eV on Cu)", "program": "our DFT code", "known_error": "In our tests on 74 crystals, none a known magnet or with a U, 83 quadrupole couplings lay typically 10% from the measured ones, but small ones can be far off, and in four salts with nearly degenerate d orbitals Fe's Mössbauer splittings were mostly 1.6 to 3 times too large."}, "notes": ["The gradients are for atoms at rest. Vzz is the tensor's principal value of largest size. A coupling is the size of eQVzz/h, for the isotope's tabulated quadrupole moment Q (Stone, IAEA, INDC(NDS)-0833, 2021). A site's number counts its element's sites in the structure's order.", "The gradients are those of the magnetic state, whose order, uneven filling of the orbitals or slight distortion can give a site a gradient or an asymmetry that the structure's symmetry forbids. Where it makes a site's atoms differ, the largest is given. An NQR line leaves out the hyperfine field of that order, which would split it.", "Any hyperfine field from the 4f moments of Pr is left out.", "The remaining notes are on the crystal's structure and ground state.", "Pr is calculated as trivalent, with its 4f electrons held in the core, so their moment and levels are left out. Its PAW file is pslibrary's, regenerated with an added f projector that was set by agreement with VASP.", "Pr's filled 4f level can really lie above the anions' bands, and narrow the gap greatly.", "In our tests on ten oxides and oxychlorides of divalent Cu, the gap in r²SCAN with a U missed measured ones by 0.4 eV on average, and was from 1.0 too narrow to 0.4 too wide.", "r²SCAN+U can choose the wrong magnetic order, or give one to a crystal that really has none."], "caution": "The crystal's structure or ground state is in some doubt; see the notes after the results.", "structure": {"cell": {"a": 22.993, "b": 5.569, "c": 5.456}, "sites": [["Sr", "8c", 0.1527, 0.0183, 0], ["Pr", "4a", 0, 0, 0.0039], ["Cu", "8c", 0.078, 0.5011, 0.0042], ["Ga", "4b", 0.25, 0.5711, 0.9659], ["O", "4b", 0.25, 0.6263, 0.6226], ["O", "8c", 0.0669, 0.248, 0.2528], ["O", "8c", 0.0696, 0.7505, 0.755], ["O", "8c", 0.1776, 0.0485, 0.5302]], "relaxed_in": "r²SCAN+U (U = 3 eV on Cu)", "starting_structure": "a calculated one from the Materials Project"}, "values": {"sites": {"Sr": {"Vzz_1e21_V_per_m2": -3.25, "asymmetry": 0.76, "isotope": "87Sr", "quadrupole_coupling_size_MHz": 24.0, "highest_NQR_line_MHz": 3.8}, "Pr": {"Vzz_1e21_V_per_m2": null}, "Cu": {"Vzz_1e21_V_per_m2": -11.7, "asymmetry": 0.04, "Vzz_axis": "along a", "isotope": "63Cu", "quadrupole_coupling_size_MHz": 62.0, "highest_NQR_line_MHz": 31.0}, "Ga": {"Vzz_1e21_V_per_m2": -9.1, "asymmetry": 0.11, "isotope": "69Ga", "quadrupole_coupling_size_MHz": 37.6, "highest_NQR_line_MHz": 18.8}, "O1": {"Vzz_1e21_V_per_m2": 7.06, "asymmetry": 0.77, "isotope": "17O", "quadrupole_coupling_size_MHz": 4.37, "highest_NQR_line_MHz": 1.2}, "O2": {"Vzz_1e21_V_per_m2": 9.94, "asymmetry": 0.33, "isotope": "17O", "quadrupole_coupling_size_MHz": 6.15, "highest_NQR_line_MHz": 1.81}, "O3": {"Vzz_1e21_V_per_m2": 10.0, "asymmetry": 0.35, "isotope": "17O", "quadrupole_coupling_size_MHz": 6.2, "highest_NQR_line_MHz": 1.82}, "O4": {"Vzz_1e21_V_per_m2": 7.18, "asymmetry": 0.19, "isotope": "17O", "quadrupole_coupling_size_MHz": 4.45, "highest_NQR_line_MHz": 1.32}}}, "ground_state": {"method": "r²SCAN+U", "program": "our DFT code", "energy_above_hull_meV_per_atom": 0, "magnetic_order_without_4f_moments": "antiferromagnetic"}, "notes_on_the_results": {"notes": ["In 10²¹ V/m², Vzz comes out as −9.92 (asymmetry 0.18) at Pr. That isn't given as a value, since the 4f electrons are frozen as a round shell, which leaves out their own gradient.", "Among the atoms of Cu, Vzz lies along 4 different directions.", "By Löwdin's projections, Cu's d orbitals hold 9.32 electrons, and dxy + dx²−y² − (dxz + dyz)/2 − dz² is −0.55, with z along the axis of Vzz. These counts move charge from anions to cations, so they compare only between sites with like neighbours, and to about 0.03 electron. A positive imbalance makes Vzz more positive, but uneven p orbitals, which aren't counted, often outweigh it.", "The remaining notes are on the crystal's structure and ground state.", "The electrons with a U may settle in several states, and this is the lowest that a search found in this cell."]}, "run_times": {"this_property": ["Our DFT code, r²SCAN+U single point with electric field gradients (26 atoms, 147 k-points, spin-polarised): 98 s on 16 vCPUs (AMD EPYC).", "Our DFT code, r²SCAN+U single point (26 atoms, 147 k-points, spin-polarised): 2.3 min on 16 vCPUs (AMD EPYC).", "Together these used 63 vCPU-minutes."]}}